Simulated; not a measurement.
{"material": "amorphous Ge₀.₆Mg₀.₄O₁.₃₇N₀.₁₅ on GaN", "family": "amorphous insulators on GaN and silicon carbide", "design": {"channel": "GaN", "host": "Ge", "guest": "Mg", "share": 0.4, "nitrogen": 0.1}, "what": "one cell of amorphous Ge₀.₆Mg₀.₄O₁.₃₇N₀.₁₅", "formula": "Mg19Ge29N8O65", "method": "Quenched from the melt with the learned potential PET-MAD, which also gave the vibrations, and relaxed with its cell in r²SCAN (our DFT code). The gap with vibrations is from one snapshot, so its difference from the gap at rest is noisy. A gap is at Γ. It passes over one filled level for every 20 anions, and up to as many empty ones that are spread over fewer than ten atoms. The optical permittivity is from r²SCAN in VASP.", "check_against_measurements": {"summary": "Barriers for holes were compared with 18 photoemission values from three groups, mostly of simple oxides on GaN. A change of insulator within one group's values was 0.63 eV off, against 1.03 eV for predicting no change, but among the metal oxides alone it was hardly better than predicting no change. Barriers for electrons failed the same check (1.6 eV off, no better than no change), and oxynitrides, the interface's own dipole and the other properties are unchecked.", "properties": {"barrier for holes": {"bar": "missed, with an error in a change of 0.63 eV, where 0.5 was allowed and predicting no change gives 1.03", "least_change_taken_as_resolved": "0.65 eV"}}, "failed": {"barrier for electrons": "an error in a change of 1.63 eV, against a bar of 0.50 and 1.60 for predicting no change"}}, "known_limit": "Against 12 measured cases on GaN and SiC, ten of this method's conduction edges were within about 0.8 eV, as often high as low. MgO's was about 3 eV too low, and that of an oxide of Al and Ti 1.5 eV too high. So a change in the barrier for electrons between insulators was no better than predicting none.", "caveats": ["By our own rule, a cell is partly crystallised if its cations' strongest Bragg peak is over half a perfect crystal's. Glassy ones have 0.15 to 0.4 of it, and some lie between.", "The hybrid's gaps of these glasses can miss those of real films by about 2 eV either way. Silica's is 9.9 eV against a measured 8.9 (Afanas'ev and Stesmans, 2000), and MgO's barriers on GaN are 2.3 eV for holes and 0.1 for electrons, against a measured 1.2 and 2.8 (Supardan and colleagues, 2019)."], "quench_ps": 14.7, "partly_crystallised": false, "density_g_cm3": 3.838, "optical_permittivity_zz": 2.976, "gap_ev": {"r2scan": 2.935, "hse06": 3.993, "dielectric_dependent_pbe0": 5.564, "dielectric_dependent_pbe0_with_vibrations": 5.326}, "cations": {"Ge": {"anions_around": 4.103, "median_bond_angstrom": 1.776}, "Mg": {"anions_around": 4.842, "median_bond_angstrom": 2.036}}, "largest_force_left_ev_angstrom": 0.04, "structure_from_learned_potential": {"lattice_angstrom": [[11.665, 0.0, 0.0], [0.0, 11.665, 0.0], [0.0, 0.0, 11.665]], "sites_fractional": [["O", 0.3069, 0.5899, 0.7969], ["Ge", 0.9017, 0.0194, 0.1662], ["Mg", 0.6277, 0.3057, 0.3964], ["Ge", 0.3897, 0.6071, 0.9233], ["Mg", 0.2904, 0.1033, 0.4681], ["O", 0.1634, 0.4714, 0.6588], ["O", 0.2761, 0.0902, 0.8845], ["O", 0.5194, 0.9479, 0.7472], ["O", 0.7779, 0.9586, 0.1153], ["Ge", 0.7809, 0.499, 0.4055], ["O", 0.1591, 0.0627, 0.3576], ["Ge", 0.007, 0.3552, 0.4623], ["O", 0.2763, 0.9976, 0.1218], ["N", 0.9846, 0.2466, 0.352], ["Mg", 0.0777, 0.501, 0.8268], ["Ge", 0.8461, 0.375, 0.6578], ["O", 0.1292, 0.1901, 0.0284], ["Ge", 0.5156, 0.1259, 0.3101], ["O", 0.336, 0.8035, 0.7362], ["Mg", 0.1587, 0.029, 0.999], ["O", 0.6589, 0.8442, 0.8952], ["O", 0.0993, 0.6743, 0.4058], ["O", 0.4295, 0.0263, 0.3845], ["O", 0.9714, 0.3671, 0.1376], ["O", 0.9277, 0.2749, 0.9157], ["O", 0.4941, 0.6409, 0.6272], ["Mg", 0.9352, 0.6813, 0.433], ["O", 0.2787, 0.2754, 0.4969], ["Mg", 0.2681, 0.2564, 0.9362], ["N", 0.8676, 0.4055, 0.5059], ["O", 0.874, 0.5758, 0.3145], ["O", 0.2464, 0.2658, 0.7425], ["Ge", 0.5762, 0.313, 0.6663], ["O", 0.8604, 0.1657, 0.147], ["O", 0.4314, 0.862, 0.5309], ["O", 0.6287, 0.4764, 0.438], ["O", 0.869, 0.833, 0.4546], ["O", 0.4711, 0.2647, 0.3333], ["Ge", 0.3509, 0.6618, 0.6706], ["Mg", 0.5842, 0.2504, 0.9273], ["O", 0.6582, 0.4055, 0.8921], ["O", 0.5373, 0.4502, 0.1701], ["Mg", 0.8202, 0.4469, 0.9191], ["Ge", 0.9048, 0.9352, 0.5563], ["Ge", 0.6126, 0.5066, 0.7931], ["Mg", 0.8455, 0.6736, 0.6724], ["Ge", 0.04, 0.3053, 0.0158], ["Ge", 0.6806, 0.4024, 0.1463], ["Mg", 0.339, 0.374, 0.3613], ["O", 0.7181, 0.6111, 0.7683], ["O", 0.0684, 0.1145, 0.7594], ["O", 0.4946, 0.4283, 0.7196], ["O", 0.7851, 0.0351, 0.5418], ["Ge", 0.0202, 0.1015, 0.3942], ["O", 0.2895, 0.5893, 0.2403], ["O", 0.9926, 0.6277, 0.5911], ["Ge", 0.885, 0.2867, 0.2369], ["Ge", 0.4212, 0.3815, 0.1031], ["O", 0.1067, 0.6665, 0.8795], ["O", 0.3978, 0.493, 0.4588], ["O", 0.7665, 0.4999, 0.0777], ["O", 0.0769, 0.5805, 0.1676], ["Ge", 0.1999, 0.3308, 0.6126], ["Ge", 0.1245, 0.5793, 0.5398], ["O", 0.7776, 0.6334, 0.5006], ["Ge", 0.4188, 0.9651, 0.126], ["Ge", 0.6975, 0.7683, 0.4811], ["N", 0.8697, 0.0235, 0.8519], ["O", 0.0592, 0.2766, 0.5804], ["O", 0.716, 0.8021, 0.6276], ["O", 0.9172, 0.4514, 0.761], ["Mg", 0.7939, 0.8418, 0.9926], ["O", 0.6987, 0.4099, 0.668], ["Mg", 0.1663, 0.9498, 0.2344], ["O", 0.0108, 0.0384, 0.5283], ["Ge", 0.4984, 0.8639, 0.3896], ["Ge", 0.565, 0.9599, 0.8969], ["N", 0.7594, 0.3701, 0.2849], ["Mg", 0.2232, 0.7839, 0.8732], ["Mg", 0.3453, 0.7277, 0.1655], ["O", 0.6101, 0.2313, 0.5461], ["O", 0.5283, 0.6194, 0.869], ["Ge", 0.3915, 0.9284, 0.6606], ["O", 0.3018, 0.3614, 0.1908], ["Ge", 0.9324, 0.1579, 0.8128], ["Ge", 0.9778, 0.6841, 0.9535], ["O", 0.51, 0.0786, 0.1638], ["Ge", 0.2216, 0.1108, 0.7489], ["N", 0.6705, 0.1381, 0.3207], ["Ge", 0.9714, 0.9126, 0.8172], ["O", 0.4267, 0.2811, 0.9932], ["O", 0.3574, 0.4981, 0.0198], ["O", 0.1453, 0.4009, 0.9608], ["O", 0.59, 0.2023, 0.7639], ["Ge", 0.1571, 0.6562, 0.269], ["O", 0.1977, 0.7931, 0.2243], ["O", 0.6218, 0.0831, 0.9517], ["Mg", 0.6811, 0.1088, 0.111], ["O", 0.0382, 0.9849, 0.1317], ["O", 0.1066, 0.9071, 0.8847], ["O", 0.8947, 0.0228, 0.3255], ["O", 0.4539, 0.916, 0.9902], ["Mg", 0.208, 0.4871, 0.1142], ["O", 0.906, 0.7351, 0.0744], ["O", 0.6602, 0.271, 0.0808], ["O", 0.8445, 0.2234, 0.7009], ["Ge", 0.5119, 0.5798, 0.4741], ["O", 0.3307, 0.7235, 0.9953], ["O", 0.4452, 0.852, 0.2335], ["Ge", 0.7365, 0.0238, 0.3926], ["O", 0.9648, 0.8644, 0.6714], ["O", 0.1171, 0.4568, 0.4372], ["O", 0.8972, 0.779, 0.8574], ["Mg", 0.7016, 0.1234, 0.6621], ["O", 0.9513, 0.5376, 0.9595], ["Mg", 0.9088, 0.5659, 0.146], ["Mg", 0.6206, 0.7516, 0.7583], ["N", 0.2883, 0.0378, 0.6318], ["O", 0.249, 0.6628, 0.5642], ["N", 0.6551, 0.8963, 0.3923], ["N", 0.5613, 0.7104, 0.4083]]}, "structure_after_r2scan": {"lattice_angstrom": [[11.865, 0.246, -0.097], [0.246, 12.132, -0.172], [-0.097, -0.172, 11.189]], "sites_fractional": [["O", 0.3, 0.5959, 0.8025], ["Ge", 0.9147, 0.0236, 0.1595], ["Mg", 0.6317, 0.3192, 0.3981], ["Ge", 0.3858, 0.6024, 0.9383], ["Mg", 0.2902, 0.1123, 0.4639], ["O", 0.1686, 0.471, 0.6643], ["O", 0.295, 0.1009, 0.8961], ["O", 0.5041, 0.9179, 0.7487], ["O", 0.794, 0.9621, 0.1056], ["Ge", 0.7828, 0.5004, 0.4019], ["O", 0.1567, 0.0569, 0.3762], ["Ge", 0.0144, 0.3534, 0.4581], ["O", 0.2816, 0.9938, 0.1335], ["N", 0.9885, 0.2378, 0.3544], ["Mg", 0.1192, 0.5307, 0.8344], ["Ge", 0.8262, 0.3386, 0.6236], ["O", 0.1461, 0.2078, 0.0318], ["Ge", 0.5209, 0.1461, 0.2992], ["O", 0.3166, 0.8024, 0.7265], ["Mg", 0.1742, 0.047, 0.0023], ["O", 0.6519, 0.8285, 0.9101], ["O", 0.0861, 0.6697, 0.4055], ["O", 0.4067, 0.0758, 0.3443], ["O", 0.9767, 0.3644, 0.1466], ["O", 0.9474, 0.2931, 0.9059], ["O", 0.484, 0.6478, 0.6298], ["Mg", 0.9281, 0.6804, 0.4481], ["O", 0.2643, 0.2777, 0.4956], ["Mg", 0.2804, 0.2654, 0.9453], ["N", 0.8756, 0.4082, 0.4933], ["O", 0.8659, 0.5803, 0.3156], ["O", 0.2587, 0.2686, 0.751], ["Ge", 0.5536, 0.2989, 0.635], ["O", 0.8595, 0.1628, 0.1454], ["O", 0.4021, 0.8714, 0.5059], ["O", 0.635, 0.4852, 0.4314], ["O", 0.8555, 0.8296, 0.4688], ["O", 0.5045, 0.2874, 0.2665], ["Ge", 0.3417, 0.6613, 0.6705], ["Mg", 0.5751, 0.253, 0.9127], ["O", 0.6618, 0.3915, 0.8773], ["O", 0.5578, 0.4572, 0.1389], ["Mg", 0.8276, 0.4408, 0.8968], ["Ge", 0.8961, 0.936, 0.5686], ["Ge", 0.6008, 0.4994, 0.7996], ["Mg", 0.8562, 0.5885, 0.6878], ["Ge", 0.0529, 0.3177, 0.0189], ["Ge", 0.693, 0.3906, 0.1251], ["Mg", 0.367, 0.3617, 0.3895], ["O", 0.6985, 0.5919, 0.7563], ["O", 0.09, 0.1302, 0.7626], ["O", 0.5081, 0.429, 0.6992], ["O", 0.7653, 0.022, 0.5873], ["Ge", 0.0169, 0.0957, 0.401], ["O", 0.2819, 0.6144, 0.238], ["O", 0.998, 0.6181, 0.6023], ["Ge", 0.8888, 0.2806, 0.2369], ["Ge", 0.4393, 0.3725, 0.1297], ["O", 0.1171, 0.6824, 0.9197], ["O", 0.4058, 0.5076, 0.4423], ["O", 0.7881, 0.4766, 0.0608], ["O", 0.0743, 0.5772, 0.1631], ["Ge", 0.1974, 0.3314, 0.6228], ["Ge", 0.1223, 0.5718, 0.5348], ["O", 0.7809, 0.6296, 0.5151], ["Ge", 0.4255, 0.976, 0.147], ["Ge", 0.7033, 0.7657, 0.5015], ["N", 0.8868, 0.0518, 0.852], ["O", 0.0574, 0.2874, 0.5919], ["O", 0.6996, 0.8048, 0.6489], ["O", 0.8559, 0.4332, 0.7305], ["Mg", 0.7857, 0.8234, 0.0146], ["O", 0.6894, 0.316, 0.5718], ["Mg", 0.1595, 0.9564, 0.2375], ["O", 0.9817, 0.0467, 0.5399], ["Ge", 0.5019, 0.839, 0.3937], ["Ge", 0.5591, 0.9429, 0.8971], ["N", 0.7624, 0.366, 0.2756], ["Mg", 0.224, 0.7945, 0.8853], ["Mg", 0.3263, 0.7506, 0.1708], ["O", 0.4891, 0.2796, 0.4978], ["O", 0.5212, 0.6069, 0.8796], ["Ge", 0.3792, 0.9189, 0.656], ["O", 0.3146, 0.3779, 0.2114], ["Ge", 0.955, 0.1721, 0.8063], ["Ge", 0.9738, 0.6904, 0.95], ["O", 0.5408, 0.0661, 0.1613], ["Ge", 0.2392, 0.1178, 0.7551], ["N", 0.6584, 0.1455, 0.3742], ["Ge", 0.9812, 0.9318, 0.8331], ["O", 0.4343, 0.2812, 0.0048], ["O", 0.3572, 0.4911, 0.0216], ["O", 0.1441, 0.4175, 0.9691], ["O", 0.5823, 0.1982, 0.7393], ["Ge", 0.1441, 0.6668, 0.2629], ["O", 0.1693, 0.8015, 0.2206], ["O", 0.6324, 0.066, 0.9112], ["Mg", 0.6985, 0.1013, 0.0773], ["O", 0.0494, 0.0019, 0.1109], ["O", 0.1234, 0.9274, 0.8809], ["O", 0.9272, 0.0086, 0.3157], ["O", 0.4545, 0.9255, 0.0012], ["Mg", 0.2218, 0.4932, 0.1281], ["O", 0.885, 0.6973, 0.0732], ["O", 0.6704, 0.2591, 0.0601], ["O", 0.8509, 0.2105, 0.6956], ["Ge", 0.5186, 0.5821, 0.4732], ["O", 0.3416, 0.7296, 0.9991], ["O", 0.4399, 0.8547, 0.2451], ["Ge", 0.6817, 0.0278, 0.4544], ["O", 0.9701, 0.8751, 0.6845], ["O", 0.1133, 0.4539, 0.4305], ["O", 0.9142, 0.8207, 0.9006], ["Mg", 0.7274, 0.0961, 0.7558], ["O", 0.9419, 0.5709, 0.8643], ["Mg", 0.9097, 0.5524, 0.1533], ["Mg", 0.6135, 0.7349, 0.7646], ["N", 0.2982, 0.0428, 0.6317], ["O", 0.2442, 0.6489, 0.5573], ["N", 0.6396, 0.8961, 0.4152], ["N", 0.5739, 0.7053, 0.4144]]}, "run_times": ["r²SCAN and HSE06 on the channel's crystal in our DFT code (4 atoms): 11 s on 16 vCPUs (Intel Xeon).", "melt, quench and vibrations of the glass with PET-MAD, 6 runs (121 atoms): 3,193 to 3,471 s each on 4 vCPUs (AMD EPYC).", "r²SCAN relaxation of the glass in our DFT code, 6 runs (121 atoms): 292 to 993 s each on 16 vCPUs (AMD EPYC, Intel Xeon).", "levels of the glass in our DFT code, once with HSE06 and twice with dielectric-dependent PBE0, 6 runs (121 atoms): 410 to 2,894 s each on 16 vCPUs (AMD EPYC, Intel Xeon).", "melt and quench of the insulator on the channel with PET-MAD, 10 runs (303 atoms): 1,592 to 7,774 s each on 16 vCPUs (AMD EPYC).", "r²SCAN relaxation of the stack in our DFT code, 10 runs (393 atoms): 361 to 806 s each on 16 vCPUs (AMD EPYC, Intel Xeon)."]}